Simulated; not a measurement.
{"formula": "Tl2Hg3S4", "space_group": "C2/c", "property": "the gap in a hybrid whose share of exact exchange follows the crystal's screening", "method": {"name": "a dielectric-dependent hybrid, starting from the crystal as relaxed in r²SCAN+rVV10", "program": "dft", "run_in": "DD-r²SCANH with spin–orbit coupling", "in_general": "DD-r²SCANH is r²SCAN with a share 1/ε∞ of exact exchange at every range. Elements beyond Ni bring spin–orbit coupling, except beside some lanthanides. Zero-point motion, narrowing wide gaps by up to 1 eV, is omitted. Allowing for both, over 39 solids (Riemelmoser et al., 2026, Nat. Commun. 17, 8323) its mean error was 0.1 eV for gaps under 4.5 eV and 0.4 above. HSE06 rivals it only below 2 eV. The DFT code gives the permittivity and the levels, and our own scripts find the band edges among them.", "caveats": ["This hybrid has no fitted number, but its authors chose r²SCAN as its base by agreement with measured band gaps, and this crystal may have been among those compared."]}, "values": {"band_gap_by_DD-r²SCANH_in_eV": 2.44, "excess_of_the_least_direct_gap_over_the_band_gap_by_DD-r²SCANH_in_eV": 0.02, "electronic_permittivity_by_r²SCAN": 8.32}, "structure": {"cell": {"a": 11.538, "b": 6.734, "c": 12.999, "beta": 114.91}, "sites": [["Tl", "8f", 0.1744, 0.0786, 0.0499], ["Hg", "4e", 0, 0.125, 0.25], ["Hg", "8f", 0.059, 0.3869, 0.6527], ["S", "8f", 0.0888, 0.3516, 0.4265], ["S", "8f", 0.1804, 0.1117, 0.7556]], "relaxed_in": "r²SCAN+rVV10", "starting_structure": "a measured one from the Crystallography Open Database"}, "notes_on_the_results": {"notes": ["The DFT code calculated the crystal as relaxed in r²SCAN+rVV10, with no atom moved, in the dielectric-dependent hybrid DD-r²SCANH, which here is r²SCAN with 12.0% exact exchange at every range.", "That share is the inverse of the electronic permittivity, which by perturbation theory in r²SCAN is 8.32, the mean of the principal values 7.71, 8.07 and 9.19.", "Band gap in DD-r²SCANH, with spin–orbit coupling: 2.44 eV, indirect, from a point near k = (0.73, 0.4, −0.24) to Γ. The least direct gap is 2.46 eV, at the zone-boundary point k = (0.5, 0.5, 0). Without the coupling the band gap is 2.45 eV. The change that the coupling makes was found on a coarser k-mesh. Here k is in the reciprocal axes of the conventional cell."]}, "run_times": {"this_calculation": ["r²SCAN DFPT permittivity and Born charges with their ground state (18 atoms, 32 k-points, further k-points of its own for the field's response): 72 s on 16 vCPUs (AMD EPYC).", "r²SCAN-based global hybrid single point with band energies, 2 runs (18 atoms): 2.1 min (15 k-points, bands at 7 k-points) and 10 min (24 k-points, bands at 4 k-points) on 16 vCPUs (AMD EPYC).", "r²SCAN+SOC single point with band energies (18 atoms, 15 k-points, with a search for the band edges over many further k-points): 51 s on 16 vCPUs (Intel Xeon).", "r²SCAN-based global hybrid+SOC single point with band energies (18 atoms, 15 k-points, bands at 2 k-points): 11 min on 32 vCPUs (AMD EPYC).", "Together these used 9.9 vCPU-hours."]}}